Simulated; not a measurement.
{"formula": "Mn2Ge2O7", "space_group": "C2/m", "property": "magnetic ground state among collinear orders", "method": {"name": "r²SCAN+U (U = 1.7 eV on Mn)", "program": "dft", "known_error": "On oxides and halides with a U in our tests, it told rightly whether a magnet has a net moment or is an antiferromagnet in 158 of 184, missed measured ordered moments by 0.3 μB on average, and gave an order to 10 of 11 that really have none. Its competing phases and elements may have used any of our builds. Put on one zero, their energies agreed within 0.13 meV per atom in nine of ten, but about one magnetic run in fifty ended in another state."}, "notes": ["The moments are spins alone, and a site's is that within a sphere whose radius is about 0.4 of its atom's shortest bond.", "In our tests on oxides, the gap in r²SCAN with a U missed measured ones by 0.5 eV on average, and was about as often too wide as too narrow."], "caution": "Some of these results are doubtful; see the notes after them.", "structure": {"cell": {"a": 6.067, "b": 8.733, "c": 4.898, "beta": 97.07}, "sites": [["Mn", "4g", 0, 0.3116, 0], ["Ge", "4i", 0.2601, 0, 0.3957], ["O", "2c", 0, 0, 0.5], ["O", "4i", 0.4223, 0, 0.7294], ["O", "8j", 0.2479, 0.1747, 0.2051]], "relaxed_in": "r²SCAN+U (U = 1.7 eV on Mn)", "starting_structure": "a calculated one from the Open Quantum Materials Database"}, "values": {"magnetic_order": "antiferromagnetic", "kind_of_order_is_decided_in_this_method": false, "net_moment_μB_per_formula_unit": 0.0, "site_moments_μB": {"Mn": [3.44, -3.44]}, "list_of_orders": [{"order": "the ground state's order (spins opposed in none of the Mn–Mn pairs at 3.22 Å, none at 3.29 Å and all at 4.90 Å)", "energy_meV_per_magnetic_atom": -0.5}, {"order": "parallel spins", "energy_meV_per_magnetic_atom": 0}, {"order": "spins opposed in none of the Mn–Mn pairs at 3.22 Å, all at 3.29 Å and none at 4.90 Å", "energy_meV_per_magnetic_atom": 3.9}, {"order": "spins opposed in none of the Mn–Mn pairs at 3.22 Å, all at 3.29 Å and all at 4.90 Å", "energy_meV_per_magnetic_atom": 5.7}, {"order": "spins opposed in all of the Mn–Mn pairs at 3.22 Å, none at 3.29 Å and none at 4.90 Å", "energy_meV_per_magnetic_atom": 19.7}]}, "ground_state": {"method": "r²SCAN+U", "program": "dft", "energy_above_hull_meV_per_atom": 85}, "notes_on_the_results": {"notes": ["By their coarse meshes of k-points, the list's energies can be several meV off.", "In a separate calculation of its elastic constants at 0 K, a strain lowered the structure's energy, so it came out mechanically unstable. These values are for it undistorted.", "The magnetic order is undecided, since the lowest states are too close to rank with confidence. One of them has a net moment of 8.0 μB per formula unit, and the values are for another. Spins are parallel out to 3.29 Å, and opposed in all of the Mn–Mn pairs at 4.90 Å and in none at 5.32 Å. The spins form alternating (001) layers, 4.9 Å apart.", "This is the lowest state found from 13 collinear starts. The list's distances and energies, per Mn, are from rougher runs with fewer k-points, on the structure relaxed from parallel spins. With the full k-points, and relaxed only where that promised a gain, this state lies 0.5 meV per Mn below parallel spins. Relaxing this order promised next to no gain, so its structure is the one to which the parallel start relaxed. The gap depends on the order: in r²SCAN+U and on the same k-points, another state, with a net moment of 8.0 μB per formula unit, has a gap that is 0.12 eV narrower. The list leaves out further states, from +7.0 up.", "The electrons with a U may settle in several states, and this is the lowest that a search found in this cell."]}}